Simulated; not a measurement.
{"formula": "Pd5InAs", "space_group": "P4/mmm", "property": "surface energy and work function", "of": {"face": "(1 0 0)", "termination": "half a plane of Pd2In, with Pd3As at 2.00 Å beneath it as cut"}, "method": {"name": "r²SCAN on a slab", "program": "dft", "known_error": "In our r²SCAN tests, work functions were 0.2 eV too low on average and up to 0.7 (37 faces of 16 crystals), and five elements' mean surface energies within 21% of measurement; compounds' are untested."}, "notes": ["The surface stress is rough: in our test on one face of a metal, it went from 0.8 to 1.9 N/m with the mesh and the thickness.", "The cut leaves half of one plane on each side, and a face that ends in a whole plane can have very different values.", "The cut breaks 24.8 Pd–Pd (2.84 to 2.98 Å), 14.2 Pd–In (2.84 to 2.85 Å) and 7.1 Pd–As (2.50 Å) bonds per nm², for the two new faces together.", "The slab is bare and stoichiometric. A learned potential (PET-OMat) chose its cut and starting positions, from which r²SCAN relaxed it. A reconstruction may have been missed, and no other thickness was tried."], "values": {"surface_energy_J_per_m2": 1.39, "work_function_eV": 4.46, "tensile_surface_stress_averaged_over_directions_N_per_m": 1.1, "outer_atoms_move_out_from_slab_middle_A": {"Pd": -0.14, "In": -0.07}}, "structure": {"cell": {"a": 4.01, "c": 7.035}, "sites": [["Pd", "1a", 0, 0, 0], ["Pd", "4i", 0, 0.5, 0.2881], ["In", "1c", 0.5, 0.5, 0], ["As", "1b", 0, 0, 0.5]], "relaxed_in": "r²SCAN", "starting_structure": "a calculated one from the Materials Project", "slab": {"atoms": 56, "thickness_A": 16.0, "surface_cell": {"a": 4.01, "b": 14.07, "gamma": 90.0}}}, "ground_state": {"method": "r²SCAN", "program": "dft", "energy_above_hull_meV_per_atom": 0, "magnetic_order": "none"}, "notes_on_the_results": {"notes": ["Another cut of this face gives 1.38 J/m², as the mean of its two sides."]}, "run_times": {"this_property": ["The learned potential PET-OMat, first guess at the structure, which DFT may not use (7 atoms): 6 s on 4 vCPUs (AMD EPYC).", "The learned potential PET-OMat, screening and relaxations of candidate slabs, 3 runs (at most 112 atoms): from 28 s (1 face) to 2.1 min (13 faces) on 16 vCPUs, summing to 3.4 min.", "r²SCAN relaxation in a fixed cell, 5 runs (cell with vacuum, 4 steps): from 11 s (14 atoms, 81 k-points) to 85 s (56 atoms, 27 k-points) on 16 vCPUs (AMD EPYC), summing to 3.7 min.", "r²SCAN single point, 6 runs: from 21 s (14 atoms, 10×10×10 k-mesh) to 1.9 min (56 atoms, 56 k-points, cell with vacuum) on 16 vCPUs (AMD EPYC), summing to 5.2 min.", "r²SCAN single point, 4 runs: from 29 s (7 atoms, 1,960 k-points) to 62 s (7 atoms, 1,800 k-points) on 4 vCPUs (AMD EPYC), summing to 3.1 min.", "Together these used 3.5 vCPU-hours.", "These runs were for 5 cuts of its faces together."]}}